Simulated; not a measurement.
{"formula": "C7H8N2O2", "space_group": "P-1", "property": "band gap", "method": {"name": "HSE06, without phonons or spin–orbit coupling, but for the values that name the coupling", "program": "dft", "known_error": ""}, "notes": ["HSE06's band edges were sought on its k-mesh, at points where the ground state's bands lie at or near their edges, and where its own levels pointed to a narrower gap. So a place that symmetry doesn't fix is usually taken from those bands, and is only rough.", "Coordinates of k are in the reciprocal axes of the conventional cell."], "structure": {"cell": {"a": 4.289, "b": 9.057, "c": 10.174, "alpha": 111.86, "beta": 94.7, "gamma": 105.92}, "sites": [["C", "2i", 0.0643, 0.0741, 0.2888], ["C", "2i", 0.0698, 0.7953, 0.6438], ["C", "2i", 0.1834, 0.9754, 0.34], ["C", "2i", 0.1951, 0.8963, 0.1059], ["C", "2i", 0.2654, 0.8596, 0.2209], ["C", "2i", 0.3653, 0.5378, 0.8499], ["C", "2i", 0.4069, 0.5084, 0.6987], ["H", "2i", 0.0875, 0.7659, 0.5311], ["H", "2i", 0.2129, 0.9876, 0.4501], ["H", "2i", 0.1189, 0.5432, 0.864], ["H", "2i", 0.2166, 0.8467, -0.0059], ["H", "2i", 0.3466, 0.5901, 0.5374], ["H", "2i", 0.3668, 0.7638, 0.2234], ["H", "2i", 0.4537, 0.3413, 0.075], ["H", "2i", 0.4081, 0.4367, 0.8736], ["O", "2i", 0.0727, 0.0264, 0.1458], ["O", "2i", 0.4646, 0.5953, 0.3707], ["N", "2i", 0.1676, 0.7182, 0.7143], ["N", "2i", 0.3, 0.6002, 0.6383]], "relaxed_in": "r²SCAN+rVV10", "starting_structure": "a measured one from the Crystallography Open Database"}, "values": {"band_gap_eV": 3.33, "gap_type": "indirect", "valence_top_at": "zone-boundary point k = (0.5, 0, 0)", "conduction_bottom_at": "zone-boundary point k = (0, 0.5, 0)", "least_direct_gap_eV": 3.7, "least_direct_gap_at": "near k = (0.47, 0.1, −0.37)", "band_gap_with_spin_orbit_eV": 3.33}, "ground_state": {"method": "r²SCAN+rVV10", "program": "dft", "energy_above_hull_meV_per_atom": 284, "band_gap_eV": 2.57, "magnetic_order": "none"}, "notes_on_the_results": {"notes": ["Spin–orbit coupling doesn't change the gap in r²SCAN on this structure, and so is taken not to change HSE06's.", "The remaining notes are on the crystal's structure and ground state.", "Its volume ends 10% smaller than in the measured structure from which it began. The calculation leaves out thermal and zero-point expansion."]}, "run_times": {"this_property": ["HSE06 single point with band energies (38 atoms, 32 k-points, bands at 4 k-points): 24 s on 16 vCPUs (AMD EPYC).", "r²SCAN single point, 2 runs (38 atoms): 6 s (36 k-points) and 12 s (120 k-points) on 16 vCPUs (AMD EPYC).", "r²SCAN single point with band energies, 3 runs (38 atoms, 36 k-points): from 7 s (bands at 15 k-points) to 12 s (bands at 68 k-points) on 16 vCPUs (AMD EPYC), summing to 28 s.", "r²SCAN+SOC single point with band energies (38 atoms, 36 k-points, with a search for the band edges over many further k-points): 16 s on 16 vCPUs (AMD EPYC).", "Together these used 23 vCPU-minutes.", "Of these, the runs added for a study of the band edges with spin–orbit coupling (methods run: r²SCAN, r²SCAN+SOC) used 17 vCPU-minutes.", "A calculation may also rest on runs that weren't added for it."]}}